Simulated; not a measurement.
{"formula": "YBO3", "space_group": "Cmcm", "property": "vacancy", "of": {"defect": "Y vacancy", "site": ["Y", "4a", 0, 0, 0], "charge": 0}, "method": {"name": "r²SCAN supercell, relaxed in a fixed cell", "program": "dft", "known_error": "In 25 pure metals the vacancy's energy was 0.3 eV from the measured one on average and up to 1.1 eV off, and five vacancies other than O's in compounds with a gap were 0.2 to 1.1 eV too low; no alloy or metallic compound was checked, and of magnetic compounds only two oxides, whose O vacancies were 0.3 and 0.9 eV too high."}, "notes": ["It is in a supercell of 90 atoms that repeats every 11.0 Å.", "In the compound the chemical potential of Y is at most its element's, and wherever it is lower, the vacancy costs less by as much.", "Only the neutral defect was calculated, though in a crystal with a gap a charged one may cost less.", "An element's sites are numbered in the order in which the structure lists them.", "The remaining notes are on the crystal's structure and ground state.", "The gap in r²SCAN is typically 20 to 30% too narrow, by our tests."], "caution": "Some of these results are doubtful; see the notes after them.", "structure": {"cell": {"a": 11.34, "b": 6.538, "c": 8.821}, "sites": [["Y", "4a", 0, 0, 0], ["Y", "8e", 0.3296, 0, 0], ["B", "4c", 0, 0.4241, 0.25], ["B", "8g", 0.1204, 0.7862, 0.25], ["O", "4c", 0, 0.8818, 0.25], ["O", "8f", 0, 0.3156, 0.1066], ["O", "8g", 0.1085, 0.5568, 0.25], ["O", "16h", 0.1751, 0.1587, 0.6084]], "relaxed_in": "r²SCAN", "starting_structure": "a calculated one from the Materials Project"}, "values": {"formation_energy_with_its_atom_put_in_its_element_eV": 14.22, "the_same_with_no_atom_moved_eV": 16.32, "element_as": "hcp Y (space group P6_3/mmc, ferromagnetic in r²SCAN, unlike the real metal; the moments lower that metal by about 40 meV per Y atom)", "change_of_net_moment_muB": 1.0}, "ground_state": {"method": "r²SCAN", "program": "dft", "energy_above_hull_meV_per_atom": 0, "magnetic_order": "none"}, "notes_on_the_results": {"notes": ["Of the sites that DFT relaxed, the cheapest is Y1.", "Relaxing moves the nearest atoms: 8 O by between 0.54 Å inwards and 0.34 Å outwards. That counts only the distance from the site, and the whole move is up to 1.35 Å. The distances that shorten by 0.4 Å or more, to under 3.6 Å, are 1 O–O from 3.11 to 1.32 Å, 1 O–Y from 4.04 to 3.56 Å, 1 B–O from 3.55 to 2.43 Å, 1 O–O from 3.11 to 2.62 Å, 2 O–O from 4.58 to 3.34 Å and 2 O–O from 4.15 to 3.49 Å.", "The crystal's gap in r²SCAN is 5.88 eV, and the vacancy leaves 1.0 empty states in it, about 2.0 eV above the valence band. Further empty levels lie down to about 0.1 eV under the conduction band, and its filled levels lie up to about 0.2 eV above the valence band.", "Many real oxides, nitrides and halides trap a hole on one or two anions beside a cation's vacancy, and a functional without exact exchange tends to spread it. So such a vacancy's empty levels may lie much deeper in the gap, and nothing here shows that it is a shallow acceptor.", "A learned potential (PET-OMat) gave DFT its first guesses, and found no other low minimum by pushing the atoms around this vacancy. 15 further starting structures for DFT had a new bond between two of the vacancy's anions, or one anion moved into the empty site. One of the first kind gave the lowest form. Also relaxed: Y2 from a starting structure with an anion in the empty site, 0.14 eV higher (its largest move is O's 1.45 Å and its shortest new contact is O–O at 1.32 Å); Y2 from a starting structure with bonded anions, 0.68 eV higher (its largest move is O's 1.57 Å, its shortest new contact is O–O at 1.34 Å and its highest filled level lies about 0.4 eV above the valence band); Y1 from a starting structure with an anion in the empty site, 0.86 eV higher (its largest move is O's 1.60 Å, its shortest new contact is O–O at 1.33 Å and its highest filled level lies about 0.4 eV above the valence band); Y2 from a starting structure with bonded anions, 0.87 eV higher; Y1 from a starting structure with bonded anions, 0.88 eV higher; Y2 from a starting structure with an anion in the empty site, 0.93 eV higher; Y2 from a starting structure with an anion in the empty site, 1.01 eV higher; Y1 from its first guess, 1.36 eV higher; Y2 from its first guess, 1.46 eV higher; Y1 from a starting structure with bonded anions, 1.52 eV higher; Y1 from a starting structure with bonded anions, 1.65 eV higher; Y2 from a starting structure with bonded anions, 1.65 eV higher; and 1 more."]}, "run_times": {"this_property": ["The learned potential PET-OMat, relaxations of a supercell with a vacancy (89 atoms, 2 defect positions): 76 s on 16 vCPUs (Intel Xeon).", "r²SCAN relaxation in a fixed cell, 35 runs (6 k-points): from 15 s (89 atoms, 5 steps) to 2.1 min (89 atoms, spin-polarised, 16 steps) on 16 vCPUs, summing to 36 min.", "r²SCAN single point, 46 runs (89 atoms, spin-polarised): from 20 s (6 k-points) to 51 s (16 k-points) on 16 vCPUs, summing to 23 min.", "r²SCAN single point, 2 runs (30 atoms): 16 s (18 k-points) and 16 s (48 k-points) on 4 vCPUs (AMD EPYC).", "Together these used 16 vCPU-hours.", "Its runs, timed or not, include those on the perfect crystal, but not any shared ones behind its element's energy."]}}